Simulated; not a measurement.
{"formula": "Cu3NbTe2S2", "space_group": "Cmm2", "property": "orbital make-up of the electronic states", "method": {"name": "r²SCAN, with Löwdin's projections of the states", "program": "our DFT code", "known_error": "In our tests on 61 crystals, our DFT code and VASP agreed within 0.05 eV on a centre and 1 point on a share nine times in ten, but another choice of orbitals often changes a share by 10 to 60% of itself, and typically moves a centre by 0.1 eV, or by 0.3 for an early metal's d and 0.7 for a metal's p."}, "notes": ["Our DFT code projects the states on free atoms' orbitals, made orthogonal by Löwdin's method, and our own script averages over energy, so counts and shares are approximate.", "A shell's centre is the mean energy of the middle 80% of its filled states, over all its element's atoms, and its marks are the means around their 10% and 90% points. Its count includes its share of the bonds, so a formally empty shell has one too.", "Energies are from the valence-band top, and states are counted down to −12 eV, or −17 for Nb 4d, Te 5s, Te 5p and S 3p. A shell may have gaps between its marks, so its centre is a mean and needn't be a level. Weight in a distant band can pull a mark far out, and the centre too.", "The shares of the highest filled and the lowest empty state are means over any states that are degenerate with them. Those within 0.3 eV can differ, since a flatter band nearby can outweigh that state.", "The rest of the states lies in shells that aren't named, such as most elements' outer s, or in no orbital, as between the atoms. Most metals' empty p shells aren't projected on, so their neighbours' counts and shares take in part of that weight.", "These states are calculated without spin–orbit coupling, which would split Te 5p.", "The remaining notes are on the crystal's structure and ground state.", "r²SCAN puts Cu's and Ag's filled d levels too high, so such a compound's gap is typically 0.6 to 1.1 eV too narrow, and can close."], "structure": {"cell": {"a": 7.96, "b": 8.292, "c": 5.693}, "sites": [["Cu", "2a", 0, 0, 0], ["Cu", "4c", 0.25, 0.25, 0.467], ["Nb", "2a", 0, 0, 0.4872], ["Te", "4d", 0.2726, 0, 0.7507], ["S", "4e", 0, 0.2266, 0.2506]], "relaxed_in": "r²SCAN", "starting_structure": "a calculated one, made by putting other elements into a structure from the Materials Project or the Crystallography Open Database and relaxing it with the learned potential PET-OMat"}, "values": {"filled_shells": {"Cu 3d": {"electrons_per_atom": 9.7, "centre_eV": -2.46, "lower_mark_eV": -3.9, "upper_mark_eV": -1.3}, "Nb 4d": {"electrons_per_atom": 4.3, "centre_eV": -3.3, "lower_mark_eV": null, "upper_mark_eV": -1.2}, "Te 5s": {"electrons_per_atom": 1.8, "centre_eV": -11.33, "lower_mark_eV": -11.7, "upper_mark_eV": -7.0}, "Te 5p": {"electrons_per_atom": 4.4, "centre_eV": -2.84, "lower_mark_eV": -4.8, "upper_mark_eV": -0.7}, "S 3p": {"electrons_per_atom": 4.6, "centre_eV": -3.97, "lower_mark_eV": -5.5, "upper_mark_eV": -1.2}}, "shares_within_0.3_eV_of_the_valence_band_top_percent": {"Te 5p": 43, "Cu 3d": 30, "S 3p": 19, "Nb 4d": 3, "the rest": 4}, "shares_within_0.3_eV_of_the_conduction_band_bottom_percent": {"Nb 4d": 50, "Te 5p": 19, "S 3p": 10, "Cu 3d": 9, "Te 5s": 1, "the rest": 11}, "shares_of_the_highest_filled_state_percent": {"Te 5p": 50, "Cu 3d": 28, "S 3p": 17, "Nb 4d": 1, "the rest": 3}, "shares_of_the_lowest_empty_state_percent": {"Nb 4d": 52, "Te 5p": 16, "S 3p": 10, "Cu 3d": 10, "Te 5s": 1, "the rest": 11}}, "ground_state": {"method": "r²SCAN", "program": "our DFT code", "energy_above_hull_meV_per_atom": 15, "magnetic_order": "none"}, "notes_on_the_results": {"notes": ["Part of Nb 4d lies far down, among the s bands, which pull its lower mark down to −7.9 eV, so that isn't given as a value."]}, "run_times": {"this_property": ["Our DFT code, r²SCAN single point with density of states (8 atoms, 5×5×5 k-mesh, 10×10×10 k-mesh for the density of states): 28 s on 16 vCPUs (AMD EPYC)."]}}